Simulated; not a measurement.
{"formula": "Cu2HfTe2S", "space_group": "C2/m", "property": "point defect", "of": {"defect": "N on Te's site", "site": ["Te", "4i", 0.0689, 0, 0.7899]}, "method": {"name": "HSE06 supercell at one k-point, with the atoms held where r²SCAN left them after a search in PBEsol, and corrected for its size", "program": "VASP 6.6.1, with our DFT code for the band gap and the permittivities, and pydefect 0.10.1 for the correction", "known_error": "Only two deep acceptors' levels were checked, which were 0.06 and 0.13 eV deeper than measured; those tests had no host whose gap r²SCAN closes."}, "notes": ["A shallow level's depth isn't the hybrid's own, since the model takes its mass and permittivity from the study in r²SCAN.", "The remaining notes are on the crystal's structure and ground state.", "r²SCAN puts Cu's and Ag's filled d levels too high, so such a compound's gap is typically 0.6 to 1.1 eV too narrow, and can close."], "caution": "Some of these results are doubtful; see the notes after them.", "values": {"host_band_gap_eV": 0.4, "stable_charges": [0, -1], "transition_levels": [{"charges": "0/-1", "above_valence_band_eV": 0.02, "below_conduction_band_eV": 0.38, "kind": "shallow acceptor"}]}, "structure": {"cell": {"a": 20.422, "b": 3.977, "c": 7.238, "beta": 103.85}, "sites": [["Cu", "4i", 0.0536, 0, 0.1445], ["Cu", "4i", 0.2872, 0, 0.5806], ["Hf", "4i", 0.3565, 0, 0.9692], ["Te", "4i", 0.0689, 0, 0.7899], ["Te", "4i", 0.2511, 0, 0.2164], ["S", "4i", 0.403, 0, 0.6972]], "relaxed_in": "r²SCAN", "starting_structure": "a calculated one from the Open Quantum Materials Database"}, "ground_state": {"method": "r²SCAN", "program": "our DFT code", "energy_above_hull_meV_per_atom": 53, "magnetic_order": "none"}, "notes_on_the_results": {"notes": ["Charges from +1 to −1 were calculated, in a supercell of 48 atoms whose images lie 10.8 Å apart. There, at one mean-value k-point, away from Γ, VASP relaxed nine defect structures with PBEsol, and then, with r²SCAN, the best at each charge that the defect held. A relaxation stops, often at its first step in the second functional, once it is predicted to gain under 4 meV more in the first or 8 meV in the second, and that gain is counted. One that runs out of steps may have up to 50 meV left. The size correction (after Kumagai and Oba) uses a static permittivity of 10 to 26 by axis, from our DFT code's perturbation theory with r²SCAN. That functional gives this crystal a direct gap of only 0.38 eV, so the permittivity is a rough one, from a coarse k-mesh that avoids the points of high symmetry. Of two sites it is on the one that is lowest at a charge of −1, by 1.76 eV in PBEsol. Its other charges were started only there, and on another site its levels may differ.", "VASP then ran HSE06 on two of the defect's structures and on the perfect cell, with the atoms held. Those are the states that were stable in r²SCAN or might become so, and the hybrid hasn't tested any other charge. The valence-band top is the perfect cell's highest level, moved by r²SCAN's step from its k-point to the true top, and the gap of 0.4 eV is HSE06's by our DFT code. Spin–orbit coupling is left out, and may narrow that gap by up to a few tenths of an eV.", "As the Fermi level rises through the gap, the defect's charge goes from 0 to −1. (0/−1) is shallow: no deeper state of its hole was found, and a hydrogen-like model with a calculated band mass of 0.27 free-electron masses binds it by roughly 0.018 eV. No positive state was found to be stable in the gap.", "Counting from the valence-band top, the study from r²SCAN's energies, in the same gap, has (0/−1) shallow, about 0.018 eV from the valence-band top by a hydrogen-like model.", "At a charge of −1, it has 2 Hf at 1.97 Å and 2 Cu at 2.08 to 2.84 Å, where Te had 2 Cu at 2.66 Å and 2 Hf at 2.84 Å, and lies 1.0 Å off the site.", "In HSE06 some of the charge is in a band at a charge of 0, so that state is left out.", "These further numbers aren't settled. A state at a charge of 0 isn't counted, since some of the charge is in a band. If it is counted, then by HSE06's own states, at 0 and −1, (0/−1) lies 0.28 eV inside the valence band. The energy of so spread a hole depends on the cell. At its one k-point, the perfect crystal's highest filled level lies 0.56 eV below the valence-band top, and the hole gains up to 0.11 eV by exchange with itself.", "With so narrow a gap in r²SCAN the bands are far from parabolic, so the band mass is rough, and so is a shallow level's depth. Only the nearest neighbours are listed, so longer bonds may be left out."]}, "run_times": {"this_property": ["Our DFT code, r²SCAN single point, 2 runs (12 atoms): 11 s (36 k-points) and 32 s (150 k-points) on 4 vCPUs (Intel Xeon).", "Our DFT code, r²SCAN single point with band energies, 2 runs (12 atoms, 96 k-points): 9 s (bands at 31 k-points) and 17 s (bands at 138 k-points) on 16 vCPUs (Intel Xeon).", "Our DFT code, r²SCAN single point with band energies, 4 runs (12 atoms): from 24 s (96 k-points, bands at 13 k-points) to 30 s (96 k-points, bands at 26 k-points) on 4 vCPUs (Intel Xeon), summing to 1.8 min.", "Our DFT code, HSE06 single point with band energies, 3 runs (12 atoms, 80 k-points): from 5.5 min (bands at 2 k-points) to 8.9 min (bands at 10 k-points) on 16 vCPUs (Intel Xeon), summing to 21 min.", "Our DFT code, HSE06 single point (12 atoms, 80 k-points): 3.6 min on 16 vCPUs (Intel Xeon).", "Our DFT code, r²SCAN DFPT permittivity and Born charges with their ground state (12 atoms, 36 k-points): 6.4 min on 16 vCPUs (Intel Xeon).", "Our DFT code, r²SCAN DFPT Γ-point phonons with their ground state (12 atoms, 36 k-points): 25 min on 16 vCPUs (Intel Xeon).", "pydefect, finite-size charge corrections, 9 runs: 1 to 3 s each on 4 vCPUs (AMD EPYC), summing to 20 s.", "Its runs, timed or not, include those on the perfect crystal, and the semilocal search for the defect's structures."]}}